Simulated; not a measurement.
{"formula": "Mn5Pd6Ga", "space_group": "Immm", "property": "Bader charges", "method": {"name": "r²SCAN, with Bader's analysis of the density", "program": "our DFT code", "known_error": "In our tests on over 100 crystals, our DFT code's and VASP's mean charges of an element differed by 0.01 e in the median, and by about 0.3 e at most, in perchlorates, where our DFT code's match a calculation with all the electrons."}, "notes": ["Sites are numbered by element in the order of the structure's list, and are given only where an element's atoms differ by 0.05 e or more.", "A Bader charge is not an oxidation state: in a salt it's usually smaller, and in an alloy it also counts how the atoms share the space.", "Our own script averages the atoms' charges, and gives any maximum of the density on a bond between two like atoms of a non-metal or metalloid to those atoms.", "Electrons between the atoms, as in an electride, count as an atom's unless the density has a maximum there.", "The remaining notes are on the crystal's structure and ground state.", "r²SCAN can give a metal moments that are too large, or that the real one lacks, and can choose the wrong order.", "r²SCAN's large moments on Mn made several metals' volumes over 5% too large in our tests."], "caution": "The crystal's structure or ground state is in some doubt; see the notes after the results.", "structure": {"cell": {"a": 4.051, "b": 7.158, "c": 12.166}, "sites": [["Mn", "2a", 0, 0, 0], ["Mn", "4i", 0, 0, 0.3256], ["Mn", "4j", 0.5, 0, 0.1624], ["Pd", "4h", 0, 0.2385, 0.5], ["Pd", "8l", 0, 0.2553, 0.1657], ["Ga", "2d", 0.5, 0, 0.5]], "relaxed_in": "r²SCAN", "starting_structure": "a calculated one from the Alexandria database"}, "values": {"mean_charges_e": {"Mn": 0.8, "Pd": -0.73, "Ga": 0.42}, "charges_of_unlike_sites_e": {"Mn1": 0.76, "Mn2": 0.83, "Mn3": 0.78}, "mean_basin_volumes_Å3": {"Mn": 11.4, "Pd": 17.8, "Ga": 12.7}}, "ground_state": {"method": "r²SCAN", "program": "our DFT code", "energy_above_hull_meV_per_atom": 19, "magnetic_order": "antiferromagnetic"}, "notes_on_the_results": {"notes": ["The remaining notes are on the crystal's structure and ground state.", "The crystal's relaxation moved far from the starting structure."]}, "run_times": {"this_property": ["Our DFT code, r²SCAN single point with Bader charges (24 atoms, 240 k-points, spin-polarised): 79 s on 16 vCPUs (Intel Xeon)."]}}